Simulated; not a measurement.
{"formula": "Li2MnSiO4", "space_group": "Pmn2_1", "property": "surface energy and band edges", "of": {"face": "(1 2 0)", "termination": "Li, with MnO at 0.16 Å, O at 0.44 Å and LiO at 1.21 Å beneath it as cut"}, "method": {"name": "r²SCAN+U (U = 1.7 eV on Mn) on a slab, with HSE06 for the band edges that are marked so", "program": "dft", "known_error": "Magnets with a gap are untested, and on ten faces of other crystals ionisation energies were on average 0.8 eV too low in r²SCAN and 0.4 eV off in HSE06, and up to 1.7 and 1.1 too low. No slab in those tests had a U."}, "notes": ["The slab was started in the crystal's magnetic order, and no other was tried at the face.", "The band edges are the crystal's own, and leave out the face's states in the gap.", "The moments are sizes, for each element's outermost atoms, however deep those lie. Each is within a sphere whose radius is about 0.4 of its atom's shortest bond, so a change in that bond at the face changes the value by that alone.", "The cut isn't flat, but goes round some atoms.", "The cut breaks 11.7 Li–O (1.95 to 1.99 Å) and 2.9 Mn–O (2.06 Å) bonds per nm², for the two new faces together.", "With a U, the d or f electrons at a face may have several states, and no other was sought.", "The slab is bare and stoichiometric. A learned potential (PET-OMat) chose its cut and starting positions, from which r²SCAN+U relaxed it, with its middle held. A reconstruction may have been missed.", "The remaining notes are on the crystal's structure and ground state.", "In our tests on oxides of divalent Mn or Ni, the gap in r²SCAN with a U was mostly too narrow, by up to 1.8 eV.", "r²SCAN+U can choose the wrong magnetic order, or give one to a crystal that really has none."], "values": {"surface_energy_J_per_m2": 0.78, "ionisation_energy_eV": 4.96, "electron_affinity_eV": 1.02, "ionisation_energy_hse06_eV": 5.59, "electron_affinity_hse06_eV": 0.67, "gap_at_face_eV": 3.23, "filled_surface_states_above_valence_top_eV": 0.15, "empty_surface_states_below_conduction_bottom_eV": 0.56, "tensile_surface_stress_averaged_over_directions_N_per_m": -0.1, "outer_atoms_move_out_from_slab_middle_A": {"Li": -0.13}, "moment_within_spheres_of_topmost_atoms_μB": {"Mn": 3.96}, "their_moment_within_spheres_in_the_crystal_μB": {"Mn": 4.08}}, "structure": {"cell": {"a": 6.312, "b": 5.343, "c": 4.968}, "sites": [["Li", "4b", 0.2492, 0.1691, 0], ["Mn", "2a", 0, 0.3297, 0.4971], ["Si", "2a", 0, 0.6793, 0.0071], ["O", "2a", 0, 0.3839, 0.913], ["O", "2a", 0, 0.6875, 0.3365], ["O", "4b", 0.2118, 0.8212, 0.8932]], "relaxed_in": "r²SCAN+U (U = 1.7 eV on Mn)", "starting_structure": "a measured one from the Crystallography Open Database", "slab": {"atoms": 256, "thickness_A": 19.7, "surface_cell": {"a": 9.94, "b": 14.58, "gamma": 109.9}}}, "ground_state": {"method": "r²SCAN+U", "program": "dft", "energy_above_hull_meV_per_atom": 0, "magnetic_order": "antiferromagnetic"}, "run_times": {"this_property": ["The learned potential PET-OMat, first guess at the structure, which DFT may not use (32 atoms): 14 s on 4 vCPUs (AMD EPYC).", "The learned potential PET-OMat, screening and relaxations of candidate slabs, 5 runs: from 8 s (at most 96 atoms) to 6.5 min (at most 200 atoms, 5 faces) on 16 vCPUs, summing to 17 min.", "r²SCAN+U relaxation in a fixed cell (64 atoms, 4 k-points, spin-polarised, cell with vacuum, 5 steps): 4 s on one H100 GPU.", "r²SCAN+U single point (64 atoms, 9 k-points, spin-polarised, cell with vacuum): 46 s on 16 vCPUs (Intel Xeon).", "r²SCAN+U single point, 2 runs (32 atoms, spin-polarised): 73 s (60 k-points) and 91 s (45 k-points) on 4 vCPUs (Intel Xeon).", "r²SCAN+U relaxation in a fixed cell, 5 runs (4 k-points, spin-polarised, cell with vacuum): from 42 s (96 atoms, 3 steps) to 7.8 min (256 atoms, 5 steps) on 16 vCPUs (Intel Xeon), summing to 20 min.", "r²SCAN+U single point, 9 runs (spin-polarised): from 19 s (32 atoms, 54 k-points) to 10 min (160 atoms, 6 k-points, cell with vacuum) on 16 vCPUs, summing to 29 min.", "r²SCAN+U single point with band energies, 4 runs (spin-polarised): from 14 s (32 atoms, 3×3×3 k-mesh, bands at 1 k-point) to 26 min (256 atoms, 6 k-points, bands at 14 k-points, cell with vacuum) on 16 vCPUs, summing to 35 min.", "r²SCAN+U single point with band energies (32 atoms, 16 k-points, bands at 1 k-point, spin-polarised): 37 s on 4 vCPUs (Intel Xeon).", "HSE06 single point with band energies (32 atoms, 16 k-points, bands at 1 k-point, spin-polarised): 41 s on 16 vCPUs (Intel Xeon).", "HSE06 single point, 3 runs (spin-polarised, cell with vacuum): from 2.6 min (64 atoms, 4 k-points) to 9.1 min (160 atoms, 2 k-points) on 16 vCPUs (Intel Xeon), summing to 18 min.", "Together these used 32 vCPU-hours and 4 s of an H100.", "These runs were for 3 cuts of its faces together."]}}